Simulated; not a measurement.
{"formula": "AgScTiS4", "space_group": "Imma", "property": "refractive index and optical absorption", "method": {"name": "r²SCAN by independent particles, moved to HSE06's gap, without excitons, local fields, phonons or spin–orbit coupling", "program": "dft"}, "notes": ["Optical spectrum by independent particles, in the DFT code with r²SCAN, without excitons, local fields, phonons or spin–orbit coupling. Every transition is moved up by 0.56 eV, which makes the least direct gap 0.64 eV, as in HSE06. That is also its band gap.", "The remaining notes are on the crystal's structure and ground state.", "r²SCAN puts Cu's and Ag's filled d levels too high, so such a compound's gap is typically 0.6 to 1.1 eV too narrow, and can close."], "caution": "Some of these results are doubtful; see the notes after them.", "values": {"refractive_index_at_589_nm": null, "onset_of_direct_absorption_at_1_per_μm_eV": null}, "structure": {"cell": {"a": 7.278, "b": 7.552, "c": 10.517}, "sites": [["Ag", "4e", 0, 0.25, 0.6302], ["Sc", "4a", 0, 0, 0], ["Ti", "4c", 0.25, 0.25, 0.25], ["S", "8h", 0, 0.0295, 0.2458], ["S", "8i", 0.2368, 0.25, 0.0192]], "relaxed_in": "r²SCAN", "starting_structure": "a calculated one from the Alexandria database"}, "ground_state": {"method": "r²SCAN", "program": "dft", "energy_above_hull_meV_per_atom": 0, "magnetic_order": "none"}, "notes_on_the_results": {"notes": ["The unshifted direct gap is under 0.15 eV. The dipoles grow as one over that gap, and a shift doesn't shrink them, so the absorption near the edge can be far too high. So none of the figures in these notes is given as a value.", "The transition across r²SCAN's least direct gap, at Γ, is weak: its Kane energy 2|p|²/m is 0.08 eV, as a mean over polarisations (0.24 along a, 0.00 along b and 0.00 along c). The first one at that point whose mean Kane energy is 1 eV or more lies 1.88 eV higher.", "Averaged over polarisations, absorption reaches 1 per μm (10⁴ cm⁻¹) at 0.75 eV, which is 0.11 eV above the band gap of 0.64 eV, and 10 per μm at 1.71 eV. At 589 nm (2.10 eV) it is 22 per μm.", "Some polarisation reaches 1 per μm at 0.64 eV, and at 0.90 eV all of them do, a spread of 0.26 eV. By axis, it is first reached at 0.64 eV along a, 0.90 eV along b and 0.80 eV along c.", "Up to 8 eV, the mean ε₂ has peaks of 11 at 2.9 eV, 8.3 at 4.3 eV and 8.2 at 5.5 eV.", "With the ions held, the mean permittivity is 10.92 in the static limit, for a long-wave index of 3.30 and a birefringence of 0.177. At 589 nm the mean refractive index is 3.57 (3.54 along a, 3.30 along b and 3.86 along c), with a birefringence of 0.554. That photon's energy lies above the direct gap, so the index there is the real part of a complex one, and can change fast with the wavelength. The mean index doesn't rise from 656 nm to 486, where it is 3.68 and 3.24, so it has no Abbe number.", "Sunlight (AM1.5G) offers 61.1 mA/cm² above the band gap of 0.64 eV, of which a film 500 nm thick on a mirror, with no reflection at its front, absorbs 58.1. With only the radiative loss of a perfect absorber with that gap, the film's efficiency would be 19.7%.", "The shift exceeds the gap that it corrects, so the strength of the absorption near the edge is uncertain."], "on_the_method": {"known_error": "Our tests don't cover a spectrum that fails its checks."}}, "run_times": {"this_property": ["HSE06 single point with band energies, 2 runs (14 atoms, 4×4×4 k-mesh): 28 s (bands at 1 k-point) and 37 s (bands at 4 k-points) on 16 vCPUs (AMD EPYC).", "HSE06 single point (14 atoms, 4×4×4 k-mesh): 82 s on 16 vCPUs (AMD EPYC).", "r²SCAN single point with independent-particle optics, 2 runs (14 atoms, 192 k-points): 35 s (1 k-point for the optics, 38 empty bands) and 35 min (76 empty bands) on 4 vCPUs (AMD EPYC).", "Together these used 3.0 vCPU-hours."]}}